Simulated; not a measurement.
{"material": "amorphous Zr₅₄Nb₄₆", "nominal_atomic_percent": {"Nb": 46.0, "Zr": 54.0}, "how_its_cells_were_made": "The learned potential PET-MAD-S 1.6 cooled 6 melts of about 100 atoms (starting temperature 2000 to 2200 K) at 16 to 150 K/ps, with its pressure corrected to DFT's, to 45% of their starting temperature, and then to 300 K in a few ps. VASP, in r²SCAN at one k-point, without spin, then relaxed each glass's atoms and volume at 0 K. So fast a quench leaves more disorder than a real glass has, and the composition may really crystallise or unmix.", "cell": "Number 4 of 6. One cell's values scatter about the glass's.", "atoms_in_the_cell": {"Nb": 46, "Zr": 54}, "structure": {"method": "A learned potential's quench, relaxed in r²SCAN by VASP.", "cubic_cell_side_angstrom": 12.798, "positions_angstrom": {"Nb": [[11.59, 7.83, 4.89], [8.55, 0.37, 2.71], [5.4, 9.62, 7.19], [6.4, 11.68, 3.33], [3.72, 0.31, 3.28], [4.7, 10.7, 1.58], [0.67, 0.65, 2.21], [1.19, 7.06, 12.35], [7.69, 11.54, 7.73], [12.74, 11.61, 10.02], [10.13, 10.87, 11.68], [2.94, 7.81, 6.95], [4.13, 10.05, 4.42], [3.05, 2.44, 1.11], [8.1, 4.97, 7.99], [9.55, 5.07, 10.15], [5.23, 12.24, 5.93], [10.23, 0.84, 6.95], [11.49, 0.79, 12.11], [10.55, 9.59, 9.08], [11.19, 0.16, 4.44], [10.31, 5.34, 5.14], [2.65, 9.75, 12.62], [10.06, 12.29, 9.4], [3.0, 12.7, 0.45], [8.27, 12.55, 5.33], [10.64, 1.73, 2.13], [9.5, 8.79, 0.74], [0.48, 1.97, 6.45], [0.43, 11.45, 12.72], [7.86, 8.25, 8.09], [2.13, 0.62, 8.49], [10.12, 4.49, 2.48], [12.26, 1.4, 9.02], [1.61, 8.78, 4.79], [7.39, 0.24, 10.17], [11.03, 11.61, 1.54], [7.5, 5.48, 3.43], [2.64, 6.2, 4.24], [11.85, 3.02, 4.46], [7.02, 9.88, 5.33], [5.39, 6.17, 1.83], [9.94, 7.22, 2.72], [1.87, 10.87, 2.47], [5.46, 6.63, 7.83], [2.62, 11.76, 10.54]], "Zr": [[7.19, 1.77, 7.45], [0.42, 5.62, 6.34], [5.23, 7.17, 4.9], [5.04, 12.4, 8.75], [9.02, 2.71, 4.87], [10.42, 6.87, 7.66], [12.69, 8.7, 1.91], [3.23, 8.14, 2.16], [4.51, 9.06, 9.67], [12.48, 6.5, 9.64], [12.09, 3.82, 10.76], [8.32, 7.34, 5.4], [7.72, 10.96, 0.71], [9.37, 10.2, 3.42], [0.06, 8.77, 7.37], [3.77, 7.05, 11.91], [6.14, 8.5, 12.62], [0.01, 3.38, 1.15], [0.0, 5.83, 3.15], [7.49, 3.2, 1.82], [9.81, 3.48, 12.6], [5.11, 4.23, 12.49], [8.79, 0.67, 12.56], [9.92, 10.11, 6.43], [6.17, 1.71, 4.34], [7.49, 10.09, 10.22], [3.44, 4.81, 6.44], [12.44, 11.82, 7.19], [2.84, 6.16, 9.23], [12.32, 10.55, 4.27], [4.15, 1.64, 10.85], [8.06, 6.01, 0.46], [5.78, 0.94, 1.0], [1.67, 3.42, 8.64], [9.3, 7.66, 10.79], [12.04, 8.9, 11.64], [5.27, 11.5, 11.69], [2.7, 10.72, 7.38], [11.35, 6.14, 0.14], [1.59, 9.04, 9.91], [2.56, 5.23, 1.52], [9.48, 2.26, 9.7], [1.84, 12.5, 5.04], [5.07, 3.86, 8.9], [1.9, 3.01, 4.0], [2.16, 4.34, 11.53], [11.01, 3.78, 7.58], [6.86, 8.52, 2.67], [4.66, 3.9, 3.33], [1.19, 1.5, 11.57], [6.49, 6.4, 10.34], [6.52, 4.41, 5.95], [3.81, 1.86, 6.45], [7.09, 3.0, 11.2]]}}, "density": {"method": "The volume that VASP's r²SCAN gave after the learned potential's quench.", "known_error": "Against 31 measured amorphous metals it was 3% high on average, and its root-mean-square error in a change was 9%.", "g_per_cm3": 7.29}, "resistivity": {"method": "Calculated by the Kubo–Greenwood formula, in r²SCAN without spin, by our plane-wave PAW DFT code, at 500 eV on a shifted 3×3×3 mesh. The formula's delta function is broadened to a half-width of 0.1 eV at 1/e of its height. The conductivity is averaged over the axes. The structure is VASP's relaxed one, with no thermal motion, so the temperature enters only by the Fermi function. Spin–orbit coupling, localisation beyond the cell, and a real sample's impurities, voids and surfaces are left out.", "known_error": "It narrowly missed our bar on 93 measured amorphous metals with under 40% of Mn, Fe and Co. It was about 10% low on average, and the root-mean-square error of the logarithm was 26% (32% among films), against 53% for one constant. By a split made afterwards, the 71 that are based on transition metals give 21% against 28%, with 83% of clearly different pairs in the right order, where our bar is 85%. All ten that measure over 300 µΩ cm came out at 0.4 to 0.7 of that. Only one of the 93 held nitrogen, and none was a boride or phosphide of an early transition metal.", "cautions": ["Some of these results are doubtful; see the notes after them."], "at_300_k_microohm_cm": 133.0, "at_other_broadenings_microohm_cm": {"0.05 eV": 142.0, "0.2 eV": 125.0, "0.4 eV": 119.0}, "notes_on_the_results": {"cautions": ["In this cell, the program found no broadening at which the conductivity is level at 300 K.", "Among the checked alloys that were calculated at 100 to 200 µΩ cm, one constant did as well as this method (22%), so a small difference from another such alloy may not be real."]}}, "density_of_states": {"method": "Our sums over the same levels, in r²SCAN without spin, by our plane-wave PAW DFT code, each broadened by exp(−x²/s²) with s = 0.15 eV, and counting both spins.", "known_error": "It wasn't checked against measurements. A measured Sommerfeld coefficient is larger than the bare one, by the electrons' coupling to vibrations and spins.", "at_the_fermi_level_per_ev_and_atom": 1.1}, "run_times": ["r²SCAN ground state and Kubo–Greenwood sums in our DFT code (100 atoms): 370 s on 16 vCPUs (AMD EPYC)."]}